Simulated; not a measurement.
{"formula": "CuSbS3", "space_group": "R-3", "property": "point defect", "of": {"defect": "W on Sb's site"}, "method": {"name": "HSE06 supercell at one k-point, with the atoms held where r²SCAN+rVV10 left them after a search in PBEsol, and corrected for its size", "program": "VASP 6.6.1, with our DFT code for the band gap and the permittivities, and pydefect 0.10.1 for the correction"}, "notes": ["Charges from +1 to −1 were calculated, in a supercell of 60 atoms whose images lie 11.3 Å apart. There, at one mean-value k-point, away from Γ, VASP relaxed eleven defect structures with PBEsol, and then, with r²SCAN+rVV10, the best at each charge that the defect held. A relaxation stops, often at its first step in the second functional, once it is predicted to gain under 4 meV more in the first or 8 meV in the second, and that gain is counted. One that runs out of steps may have up to 50 meV left. The size correction (after Kumagai and Oba) uses a static permittivity of 7.3 to 18.4 by axis, from our DFT code's perturbation theory with r²SCAN. That functional gives this crystal a direct gap of only 0.34 eV, so the permittivity is a rough one, from a coarse k-mesh that avoids the points of high symmetry.", "Only the nearest neighbours are listed, so longer bonds may be left out.", "Spin–orbit coupling is left out, though it is strong in the 5d shell of W, so any level or spin that involves that shell is less sure.", "The remaining notes are on the crystal's structure and ground state.", "r²SCAN+rVV10 puts Cu's and Ag's filled d levels too high, so such a compound's gap is typically 0.6 to 1.1 eV too narrow, and can close."], "caution": "Some of these results are doubtful; see the notes after them.", "values": {"host_band_gap_eV": 0.87, "stable_charges": [1, 0], "transition_levels": [{"charges": "+1/0", "above_valence_band_eV": 0.55, "below_conduction_band_eV": 0.32}]}, "structure": {"cell": {"a": 6.282, "c": 18.16}, "sites": [["Cu", "6c", 0, 0, 0.0752], ["Sb", "6c", 0, 0, 0.3345], ["S", "18f", 0.0033, 0.3522, 0.9168]], "relaxed_in": "r²SCAN+rVV10", "starting_structure": "a calculated one from the Alexandria database"}, "ground_state": {"method": "r²SCAN+rVV10", "program": "our DFT code", "energy_above_hull_meV_per_atom": 38, "magnetic_order": "none"}, "notes_on_the_results": {"notes": ["VASP then ran HSE06 on three of the defect's structures and on the perfect cell, with the atoms held. Those are the states that were stable in r²SCAN or might become so, with any other spin that lay lowest in PBEsol but that neither of the two could hold, and the hybrid hasn't tested any other charge. The valence-band top is the perfect cell's highest level, moved by r²SCAN's step from its k-point to the true top, and the gap of 0.9 eV is HSE06's by our DFT code. These values leave out spin–orbit coupling, which narrows the ground state's gap by 0.02 eV.", "As the Fermi level rises through the gap, the defect's charge goes from +1 to 0. (+1/0) lies 0.55 eV above the valence-band top and 0.32 eV below the conduction-band bottom. No negative state was found to be stable in the gap (though the crossing (0/−1) lies only 0.13 eV inside the conduction band).", "Counting from the valence-band top, the study from r²SCAN+rVV10's energies, in the same gap, has (+1/0) at 0.63 eV; (0/−1) at 0.86 eV.", "At a charge of +1, it has 6 S at 2.29 to 2.56 Å, where Sb had 6 S at 2.54 Å, and lies 0.3 Å off the site. At a charge of 0, with one unpaired electron and 58% of the atoms' spin on one W, it has 6 S at 2.31 to 2.53 Å, where Sb had 6 S at 2.54 Å.", "At a charge of −1, HSE06 leaves a force of 0.7 eV/Å, net of any in the perfect cell, on an atom of a localised state that misses being stable by 0.13 eV, so that state might gain up to some tenths of an eV by relaxing.", "Where W has a partly filled d or f shell, its levels are less sure, since its structures and spins come from semilocal functionals, and a hybrid too can misplace such a shell. Not every starting structure settled in the search for a distortion that traps an electron at a charge of +1, so a lower state at a charge of 0 may have been missed.", "In r²SCAN another spin lay about as low at a charge of −1. The hybrid may not have been run with that spin, so such a charge may be more stable than it seems here."], "on_the_method": {"known_error": "Twenty donors' levels were 0.13 eV from measured ones on average, but the eight deeper than 0.1 eV were 0.3 off and the worst 1.2."}}, "run_times": {"this_property": ["Our DFT code, r²SCAN single point, 2 runs (10 atoms): 8 s (4×4×4 k-mesh) and 12 s (200 k-points) on 4 vCPUs (AMD EPYC).", "Our DFT code, r²SCAN single point with band energies (10 atoms, 100 k-points, bands at 112 k-points): 9 s on 16 vCPUs (AMD EPYC).", "Our DFT code, r²SCAN single point with band energies (10 atoms, 100 k-points, bands at 13 k-points): 15 s on 4 vCPUs (AMD EPYC).", "Our DFT code, HSE06 single point with band energies (10 atoms, 81 k-points, bands at 2 k-points): 77 s on 16 vCPUs (AMD EPYC).", "Our DFT code, HSE06 single point (10 atoms, 81 k-points): 57 s on 16 vCPUs (AMD EPYC).", "Our DFT code, r²SCAN single point with band energies (10 atoms, 98 k-points, bands at 4 k-points): 6 s on 4 vCPUs (AMD EPYC).", "Our DFT code, r²SCAN DFPT permittivity and Born charges with their ground state (10 atoms, 50 k-points): 2.4 min on 16 vCPUs (AMD EPYC).", "Our DFT code, r²SCAN DFPT Γ-point phonons with their ground state (10 atoms, 50 k-points): 8.3 min on 16 vCPUs (AMD EPYC).", "pydefect, finite-size charge corrections, 14 runs: 2 to 3 s each on 4 vCPUs (AMD EPYC), summing to 37 s.", "Its runs, timed or not, include those on the perfect crystal, and the semilocal search for the defect's structures."]}}